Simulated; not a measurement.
{"formula": "Mg2Si2As3P", "space_group": "C2", "property": "surface energy and band edges", "of": {"face": "(1 0 0)", "termination": "half a plane of As, with MgSi at 1.35 Å beneath it as cut"}, "method": {"name": "r²SCAN on a slab, with HSE06 for the band edges that are marked so", "program": "dft", "known_error": "In our tests on ten faces, ionisation energies were on average 0.4 eV off in HSE06 and 0.8 in r²SCAN, and up to 1.1 and 1.7 too low (MgO), and seven faces' affinities 0.3 and 0.4 eV off on average, and up to 0.9 and 1.2; the surface energy is untested."}, "notes": ["The band edges are the crystal's own, and leave out the face's states in the gap.", "The cut leaves half of one plane on each side, and a face that ends in a whole plane can have very different values.", "The slab is bare and stoichiometric. A learned potential (PET-OMat) chose its cut and starting positions, from which r²SCAN relaxed it, with its middle held. A reconstruction may have been missed.", "The remaining notes are on the crystal's structure and ground state.", "The gap in r²SCAN is typically 20 to 30% too narrow, by our tests."], "caution": "Some of these results are doubtful; see the notes after them.", "structure": {"cell": {"a": 12.021, "b": 5.885, "c": 5.848, "beta": 118.53}, "sites": [["Mg", "4c", 0.1212, 0, 0.8647], ["Si", "4c", 0.123, 0.4879, 0.3784], ["As", "2a", 0, 0.7034, 0], ["As", "4c", 0.2501, 0.7409, 0.7149], ["P", "2b", 0, 0.2853, 0.5]], "relaxed_in": "r²SCAN", "starting_structure": "a calculated one from the Open Quantum Materials Database", "slab": {"atoms": 64, "thickness_A": 21.1, "surface_cell": {"a": 5.88, "b": 11.7, "gamma": 90.0}}}, "values": {"surface_energy_J_per_m2": 1.01, "ionisation_energy_eV": 5.61, "electron_affinity_eV": 4.08, "ionisation_energy_hse06_eV": 5.82, "electron_affinity_hse06_eV": 3.99, "gap_at_face_eV": 0.52, "filled_surface_states_above_valence_top_eV": 0.55, "empty_surface_states_below_conduction_bottom_eV": 0.46, "tensile_surface_stress_averaged_over_directions_N_per_m": 1.1, "outer_atoms_move_out_from_slab_middle_A": {"As": {"least": -0.01, "greatest": 0.11}}}, "ground_state": {"method": "r²SCAN", "program": "dft", "energy_above_hull_meV_per_atom": 2, "magnetic_order": "none"}, "notes_on_the_results": {"notes": ["Relaxing forms new As–As bonds of 2.54 Å.", "It moves Si atoms by up to 1.2 Å, so the values are of a face that has rearranged, and may no longer end as it was cut.", "The cut breaks 5.8 Mg–As (2.61 Å) and 5.8 Si–As (2.35 to 2.36 Å) bonds per nm², for the two new faces together."]}, "run_times": {"this_property": ["The learned potential PET-OMat, first guess at the structure, which DFT may not use (8 atoms): 10 s on 4 vCPUs (AMD EPYC).", "The learned potential PET-OMat, screening and relaxations of candidate slabs, 4 runs (at most 128 atoms): from 51 s (1 face) to 5.9 min (15 faces) on 16 vCPUs (AMD EPYC), summing to 8.8 min.", "r²SCAN relaxation in a fixed cell, 6 runs (cell with vacuum): from 35 s (48 atoms, 6 k-points, 5 steps) to 1.9 min (72 atoms, 8 k-points, 6 steps) on 16 vCPUs (AMD EPYC), summing to 6.1 min.", "r²SCAN single point, 19 runs: from 14 s (16 atoms, 105 k-points) to 3.4 min (64 atoms, 54 k-points, cell with vacuum) on 16 vCPUs (AMD EPYC), summing to 17 min.", "r²SCAN single point, 4 runs: from 9 s (8 atoms, 60 k-points) to 22 s (8 atoms, 180 k-points) on 4 vCPUs (AMD EPYC), summing to 57 s.", "r²SCAN single point with band energies, 3 runs (cell with vacuum): from 97 s (64 atoms, 6 k-points, bands at 17 k-points) to 2.2 min (72 atoms, 10 k-points, bands at 18 k-points) on 16 vCPUs (AMD EPYC), summing to 5.6 min.", "r²SCAN single point with band energies, 2 runs (8 atoms, bands at 1 k-point): 10 s (42 k-points) and 11 s (60 k-points) on 4 vCPUs (AMD EPYC).", "HSE06 single point with band energies (8 atoms, 60 k-points, bands at 4 k-points): 22 s on 16 vCPUs (AMD EPYC).", "HSE06 single point, 3 runs (48 atoms, cell with vacuum): from 10 min (4 k-points) to 1.8 h (6 k-points) on 16 vCPUs (AMD EPYC), summing to 3.7 h.", "Together these used 69 vCPU-hours.", "These runs were for 5 cuts of its faces together."]}}